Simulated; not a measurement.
{"material": "amorphous Al₀.₉Mg₀.₁O₁.₄₅ on SiGe", "family": "amorphous insulators on silicon, germanium and other cubic channels", "design": {"channel": "SiGe", "host": "Al", "guest": "Mg", "share": 0.1, "nitrogen": 0}, "what": "one cell of amorphous Al₀.₉Mg₀.₁O₁.₄₅", "formula": "Al46Mg5O74", "method": "Quenched from the melt with the learned potential PET-MAD, which also gave the vibrations, and relaxed with its cell in r²SCAN (our DFT code). The gap with vibrations is from one snapshot, so its difference from the gap at rest is noisy. A gap is at Γ. It passes over one filled level for every 20 anions, and up to as many empty ones that are spread over fewer than ten atoms. Our DFT code is version 0.2.0, and VASP is version 6.6.1, in our patched build r10. PET-MAD gives forces in two ways, as the gradient of its energy and by a quicker direct prediction, which needn't agree with it. This cell was quenched with the gradient, and the glasses in the method's own check against measurements with the direct forces. The optical permittivity is from r²SCAN in VASP.", "check_against_measurements": {"summary": "This method failed its check, against internal photoemission from one group on 12 channels and photoemission from seven groups on silicon. Between channels, a change in the insulator's conduction edge over the channel's valence edge was 0.68 eV off (root mean square), where 0.5 was allowed and predicting no change gives 0.70. A change of insulator was 0.69 eV off for electrons, against 0.64, and 0.87 for holes, against 0.92. Without silica, both were about twice as far off as predicting no change. Against internal photoemission, the conduction edges of insulators other than silica lay 0.5 eV too low on silicon, on average, and 0.5 eV too high on germanium. Barriers for holes were 0.7 eV too high on average, and Al₂O₃'s and HfO₂'s on silicon 0.9 to 2.3 eV too high. Nine of the alloy channels weren't compared, SiGe among them. The channel's gap, which the barrier for electrons subtracts, is unchecked, as are the density, the permittivity and the bonds.", "properties": {}}, "caveats": ["By our own rule, a cell is partly crystallised if its cations' strongest Bragg peak is over half a perfect crystal's. Glassy ones have 0.15 to 0.4 of it, and some lie between.", "The hybrid's gaps of these glasses can miss those of real films by about 2 eV either way. Silica's is 9.9 eV against a measured 8.9 (Afanas'ev and Stesmans, 2000)."], "quench_ps": 13.8, "partly_crystallised": false, "density_g_cm3": 2.797, "optical_permittivity_zz": 2.612, "gap_ev": {"r2scan": 4.044, "hse06": 5.125, "dielectric_dependent_pbe0": 7.181, "dielectric_dependent_pbe0_with_vibrations": 7.143}, "cations": {"Al": {"anions_around": 4.391, "median_bond_angstrom": 1.8}, "Mg": {"anions_around": 4.6, "median_bond_angstrom": 2.072}}, "largest_force_left_ev_angstrom": 0.012, "structure_from_learned_potential": {"lattice_angstrom": [[11.518, 0.0, 0.0], [0.0, 11.518, 0.0], [0.0, 0.0, 11.518]], "sites_fractional": [["Al", 0.4671, 0.5394, 0.454], ["O", 0.2547, 0.2907, 0.9413], ["O", 0.7128, 0.9116, 0.5506], ["O", 0.3321, 0.4932, 0.5175], ["Al", 0.1885, 0.2281, 0.639], ["Al", 0.6359, 0.6089, 0.9792], ["O", 0.9695, 0.7502, 0.7285], ["Al", 0.3264, 0.3479, 0.4518], ["Al", 0.7266, 0.5068, 0.5135], ["Al", 0.9034, 0.873, 0.7945], ["Al", 0.6432, 0.0207, 0.0347], ["O", 0.9356, 0.0393, 0.4723], ["O", 0.518, 0.724, 0.9297], ["O", 0.5442, 0.0505, 0.1425], ["O", 0.2686, 0.3528, 0.7129], ["Al", 0.0413, 0.5987, 0.1933], ["Al", 0.32, 0.2483, 0.8155], ["O", 0.3936, 0.5743, 0.738], ["Al", 0.8377, 0.922, 0.4675], ["Al", 0.2837, 0.4928, 0.6619], ["O", 0.6721, 0.176, 0.013], ["Al", 0.0294, 0.6022, 0.7545], ["O", 0.1701, 0.5385, 0.1127], ["O", 0.9657, 0.469, 0.1318], ["O", 0.7416, 0.7219, 0.935], ["O", 0.3638, 0.4774, 0.1923], ["O", 0.8794, 0.443, 0.4688], ["Mg", 0.2389, 0.9704, 0.4126], ["O", 0.5092, 0.7994, 0.513], ["O", 0.717, 0.3935, 0.6303], ["Mg", 0.7188, 0.6122, 0.2156], ["O", 0.1445, 0.6878, 0.2854], ["O", 0.182, 0.319, 0.5077], ["Al", 0.8684, 0.7398, 0.0271], ["O", 0.1775, 0.5965, 0.7028], ["O", 0.0919, 0.8863, 0.3639], ["O", 0.3514, 0.912, 0.9431], ["O", 0.1818, 0.8666, 0.1144], ["O", 0.2544, 0.0927, 0.0958], ["Al", 0.9955, 0.9986, 0.3228], ["Al", 0.4386, 0.608, 0.1921], ["O", 0.0389, 0.6294, 0.5106], ["O", 0.4756, 0.3987, 0.3905], ["Al", 0.6516, 0.7713, 0.5735], ["Al", 0.644, 0.8087, 0.8524], ["Al", 0.7411, 0.8768, 0.2221], ["Mg", 0.5622, 0.2488, 0.4447], ["Al", 0.4492, 0.9992, 0.8605], ["Al", 0.2855, 0.6854, 0.7689], ["Al", 0.3803, 0.7626, 0.9876], ["O", 0.1089, 0.2853, 0.163], ["O", 0.0454, 0.5498, 0.8889], ["O", 0.9803, 0.2579, 0.365], ["O", 0.9233, 0.8023, 0.4947], ["O", 0.4011, 0.2222, 0.4964], ["O", 0.5949, 0.1582, 0.5906], ["Al", 0.4178, 0.8788, 0.6122], ["O", 0.9611, 0.0032, 0.7295], ["O", 0.4336, 0.2686, 0.1102], ["Al", 0.8705, 0.29, 0.4676], ["Al", 0.3347, 0.1982, 0.0245], ["O", 0.694, 0.5007, 0.352], ["O", 0.4159, 0.1438, 0.9004], ["O", 0.757, 0.5401, 0.0556], ["O", 0.7716, 0.9719, 0.0969], ["Al", 0.9843, 0.1006, 0.609], ["Al", 0.1289, 0.6171, 0.9898], ["O", 0.631, 0.5332, 0.8361], ["Al", 0.9836, 0.3497, 0.2293], ["Al", 0.2091, 0.4214, 0.2056], ["O", 0.367, 0.9913, 0.5237], ["O", 0.3609, 0.725, 0.1352], ["O", 0.4634, 0.6453, 0.3424], ["O", 0.1449, 0.0972, 0.3197], ["Al", 0.9937, 0.5253, 0.4121], ["O", 0.0089, 0.6877, 0.0667], ["Al", 0.129, 0.1346, 0.1709], ["O", 0.5683, 0.5527, 0.5677], ["Al", 0.5671, 0.1969, 0.1256], ["Al", 0.7186, 0.2418, 0.644], ["O", 0.5868, 0.2901, 0.245], ["Al", 0.434, 0.3523, 0.243], ["Mg", 0.7848, 0.4665, 0.7811], ["O", 0.3393, 0.8553, 0.3287], ["O", 0.9984, 0.0475, 0.1651], ["Al", 0.9096, 0.6825, 0.5928], ["O", 0.1252, 0.1189, 0.541], ["Al", 0.2429, 0.7897, 0.2262], ["Al", 0.1202, 0.2127, 0.4161], ["O", 0.256, 0.6901, 0.9202], ["Al", 0.5459, 0.592, 0.7229], ["O", 0.5685, 0.5974, 0.1219], ["Al", 0.7151, 0.3599, 0.2927], ["O", 0.6133, 0.8376, 0.2919], ["O", 0.0853, 0.4529, 0.3109], ["O", 0.9041, 0.1201, 0.9396], ["O", 0.8245, 0.3288, 0.1896], ["Al", 0.0243, 0.0991, 0.8382], ["O", 0.7298, 0.2707, 0.4159], ["O", 0.904, 0.5493, 0.6872], ["Al", 0.4297, 0.1111, 0.5996], ["O", 0.1126, 0.0232, 0.9281], ["O", 0.7951, 0.752, 0.1599], ["O", 0.5864, 0.9497, 0.9135], ["O", 0.4888, 0.9877, 0.7089], ["Al", 0.9171, 0.0003, 0.0401], ["O", 0.3127, 0.1479, 0.6993], ["O", 0.595, 0.7411, 0.7153], ["O", 0.3234, 0.8082, 0.6997], ["Al", 0.4817, 0.804, 0.3581], ["O", 0.8234, 0.3552, 0.918], ["O", 0.2873, 0.3155, 0.3031], ["Al", 0.2201, 0.9637, 0.0121], ["O", 0.7582, 0.6591, 0.547], ["Mg", 0.6689, 0.0151, 0.6924], ["O", 0.754, 0.892, 0.7771], ["O", 0.922, 0.8719, 0.9517], ["Al", 0.0338, 0.7437, 0.3914], ["O", 0.9396, 0.6319, 0.3116], ["Al", 0.8458, 0.4233, 0.0545], ["Al", 0.7805, 0.2099, 0.9094], ["O", 0.8681, 0.2108, 0.5968], ["O", 0.0664, 0.1977, 0.7317], ["O", 0.8467, 0.9349, 0.3145], ["O", 0.7233, 0.1681, 0.7764]]}, "structure_after_r2scan": {"lattice_angstrom": [[11.149, 0.014, 0.273], [0.014, 11.723, 0.074], [0.273, 0.074, 11.576]], "sites_fractional": [["Al", 0.4677, 0.5402, 0.4536], ["O", 0.268, 0.303, 0.9369], ["O", 0.7113, 0.9106, 0.5487], ["O", 0.3268, 0.4981, 0.522], ["Al", 0.1939, 0.2263, 0.6327], ["Al", 0.6331, 0.6082, 0.9771], ["O", 0.9692, 0.7445, 0.73], ["Al", 0.321, 0.3554, 0.4621], ["Al", 0.7266, 0.5053, 0.5132], ["Al", 0.9073, 0.8707, 0.7897], ["Al", 0.6447, 0.0157, 0.0413], ["O", 0.942, 0.0362, 0.4662], ["O", 0.515, 0.7258, 0.9289], ["O", 0.5391, 0.046, 0.1507], ["O", 0.2781, 0.3493, 0.7061], ["Al", 0.0416, 0.6046, 0.1957], ["Al", 0.3259, 0.2489, 0.8106], ["O", 0.3914, 0.5759, 0.7395], ["Al", 0.844, 0.9192, 0.466], ["Al", 0.2826, 0.4928, 0.6688], ["O", 0.6699, 0.1707, 0.0184], ["Al", 0.0192, 0.5995, 0.7639], ["O", 0.1726, 0.5382, 0.1074], ["O", 0.9584, 0.4784, 0.1404], ["O", 0.744, 0.7194, 0.9315], ["O", 0.3611, 0.4739, 0.2025], ["O", 0.8803, 0.4435, 0.4701], ["Mg", 0.2427, 0.9794, 0.4172], ["O", 0.5064, 0.7936, 0.516], ["O", 0.7143, 0.3899, 0.6328], ["Mg", 0.7131, 0.6079, 0.2097], ["O", 0.1489, 0.6875, 0.2833], ["O", 0.1695, 0.3251, 0.514], ["Al", 0.8705, 0.7411, 0.0216], ["O", 0.1721, 0.5923, 0.7134], ["O", 0.103, 0.8846, 0.3553], ["O", 0.3469, 0.9127, 0.9398], ["O", 0.1783, 0.8799, 0.1212], ["O", 0.2516, 0.101, 0.0812], ["Al", 0.0049, 0.9987, 0.3149], ["Al", 0.4261, 0.6111, 0.1955], ["O", 0.0454, 0.6291, 0.5089], ["O", 0.4699, 0.3997, 0.3929], ["Al", 0.6533, 0.7702, 0.5712], ["Al", 0.6438, 0.8065, 0.8523], ["Al", 0.75, 0.871, 0.2225], ["Mg", 0.5597, 0.2498, 0.4485], ["Al", 0.4541, 0.0005, 0.8635], ["Al", 0.2812, 0.6861, 0.7688], ["Al", 0.3727, 0.7654, 0.989], ["O", 0.1134, 0.2937, 0.1585], ["O", 0.0257, 0.549, 0.9003], ["O", 0.9875, 0.2628, 0.3609], ["O", 0.9313, 0.804, 0.5023], ["O", 0.3922, 0.2259, 0.5063], ["O", 0.5924, 0.1583, 0.5929], ["Al", 0.4168, 0.8799, 0.615], ["O", 0.9701, 0.9979, 0.7204], ["O", 0.4311, 0.2662, 0.1186], ["Al", 0.875, 0.2928, 0.4674], ["Al", 0.3419, 0.207, 0.0189], ["O", 0.6921, 0.4968, 0.3499], ["O", 0.423, 0.1457, 0.8959], ["O", 0.7524, 0.5345, 0.0496], ["O", 0.7779, 0.9675, 0.0983], ["Al", 0.9913, 0.0983, 0.5984], ["Al", 0.1246, 0.6134, 0.9884], ["O", 0.6271, 0.5323, 0.8368], ["Al", 0.9812, 0.3554, 0.2297], ["Al", 0.207, 0.4238, 0.2013], ["O", 0.3744, 0.9933, 0.5256], ["O", 0.353, 0.7293, 0.137], ["O", 0.4582, 0.6454, 0.3433], ["O", 0.1471, 0.0998, 0.3105], ["Al", 0.9969, 0.5291, 0.4136], ["O", 0.0127, 0.6929, 0.0693], ["Al", 0.1268, 0.1436, 0.1658], ["O", 0.5676, 0.5488, 0.567], ["Al", 0.5654, 0.189, 0.1366], ["Al", 0.7164, 0.241, 0.6461], ["O", 0.5834, 0.2812, 0.2545], ["Al", 0.4297, 0.3479, 0.2504], ["Mg", 0.7814, 0.4586, 0.7824], ["O", 0.3414, 0.8598, 0.3318], ["O", 0.9979, 0.0545, 0.1602], ["Al", 0.913, 0.68, 0.595], ["O", 0.1404, 0.1201, 0.528], ["Al", 0.2365, 0.805, 0.2339], ["Al", 0.1386, 0.223, 0.4023], ["O", 0.2505, 0.6922, 0.9201], ["Al", 0.548, 0.592, 0.7225], ["O", 0.5604, 0.5995, 0.1202], ["Al", 0.7141, 0.3579, 0.2922], ["O", 0.6182, 0.8352, 0.2977], ["O", 0.0861, 0.4576, 0.3076], ["O", 0.8986, 0.1152, 0.9305], ["O", 0.8255, 0.3252, 0.1845], ["Al", 0.0227, 0.0935, 0.8284], ["O", 0.7316, 0.2746, 0.4172], ["O", 0.9007, 0.5477, 0.6892], ["Al", 0.4297, 0.1097, 0.6025], ["O", 0.0981, 0.0208, 0.9336], ["O", 0.7936, 0.7463, 0.1558], ["O", 0.589, 0.9477, 0.9204], ["O", 0.4901, 0.9822, 0.7119], ["Al", 0.931, 0.9995, 0.0306], ["O", 0.3094, 0.1433, 0.7058], ["O", 0.5978, 0.738, 0.7149], ["O", 0.3119, 0.8087, 0.6972], ["Al", 0.4812, 0.8009, 0.3625], ["O", 0.8256, 0.3512, 0.9183], ["O", 0.2763, 0.3085, 0.3167], ["Al", 0.2159, 0.9699, 0.0123], ["O", 0.7614, 0.6566, 0.5435], ["Mg", 0.6732, 0.0133, 0.6899], ["O", 0.7551, 0.8906, 0.7724], ["O", 0.9248, 0.8697, 0.9445], ["Al", 0.0378, 0.7444, 0.3923], ["O", 0.9386, 0.6365, 0.319], ["Al", 0.8509, 0.4253, 0.0493], ["Al", 0.7774, 0.2093, 0.909], ["O", 0.8694, 0.2063, 0.5914], ["O", 0.0652, 0.1936, 0.7236], ["O", 0.8582, 0.9238, 0.313], ["O", 0.7183, 0.1695, 0.7782]]}, "run_times": ["r²SCAN and HSE06 on the channel's crystal in our DFT code (8 atoms): 40 s on 16 vCPUs (AMD EPYC).", "melt and quench of the insulator on the channel with PET-MAD, 10 runs (251 atoms): 583 to 1,662 s each on 16 vCPUs (AMD EPYC, Intel Xeon).", "r²SCAN relaxation of the stack in our DFT code, 10 runs (251 atoms): 136 to 243 s each on 16 vCPUs (AMD EPYC, Intel Xeon).", "melt, quench and vibrations of the glass with PET-MAD, on its energy's gradient, 6 runs (125 atoms): 2,507 to 2,859 s each on 4 vCPUs (Intel Xeon).", "r²SCAN relaxation of the glass in our DFT code, 6 runs (125 atoms): 58 to 301 s each on 16 vCPUs (AMD EPYC, Intel Xeon).", "levels of the glass in our DFT code, once with HSE06 and twice with dielectric-dependent PBE0, 6 runs (125 atoms): 125 to 426 s each on 16 vCPUs (AMD EPYC, Intel Xeon)."]}